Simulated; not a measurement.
{"reaction": "InH2(hmds) → InH + SiMe3(NHSiMe3)", "what": "Reductive elimination of H–hmds from (bis(trimethylsilyl)amido)dihydridoindium, in the gas", "ligands": {"hmds": "bis(trimethylsilyl)amido"}, "about": "Each species is calculated as one uncharged molecule in vacuum, in its lowest form found, whatever its form in a real solid, liquid or vapour. Molecules are chosen to fill series, and some have never been made.", "series": ["Reductive elimination of H–hmds from MH2(hmds), in the gas", "Reductive elimination of H–X from InH2X, in the gas"], "method": {"program": "The DFT code, in Gaussian basis sets, with all electrons and scalar relativity (X2C).", "structures": "Shapes, conformers and spins were searched with the learned potential OrbMol-v2. The lowest few of each spin were then relaxed in PBE0-D3(BJ), which also gave the harmonic vibrations. That used x2c-TZVPPall on C and H, and the energies' basis on other atoms.", "energies": "Single points on those structures, each with a search for lower electronic states, in x2c-TZVPPall (quadruple zeta from K on) with added diffuse functions, and with no counterpoise correction. Open shells are unrestricted, and so is a singlet where that lowers it. Each species has the spin that is lowest in ωB97M-V, which is the main method. ωB97M(2) is a double hybrid.", "CCSD(T)": "On restricted Hartree–Fock orbitals, in x2c-TZVPPall, plus MP2's change on going to x2c-QZVPPall with added diffuse functions. Hf to Hg instead have cc-pwCVTZ-PP and cc-pwCVQZ-PP, with core potentials. The valence is correlated, with any shells just under it, and the rest is frozen. It isn't extrapolated to a complete basis.", "thermal_terms": "An ideal gas at 1 bar, of rigid rotors with PBE0-D3(BJ)'s unscaled harmonic vibrations. The entropy of modes under about 100 cm⁻¹ is damped by Grimme's formula. Only one conformer counts, so entropies and free energies of floppy molecules are rough. All the methods share these terms, and the spin–orbit shift.", "charges_and_bond_orders": "Intrinsic charges and spin populations come from the DFT code's own form of intrinsic atomic orbitals, and bond orders are Wiberg–Mayer indices in similar orbitals.", "spin_orbit_coupling": "Its shift is that of self-consistent two-component PBE0, in a triple-zeta basis with spin–orbit core potentials on heavy atoms. A light degenerate radical has its first-order lowering instead, and a free F, Cl or Br atom has its hydride's shift plus that lowering (an atom's from the DFT code's built-in PBE atom)."}, "check_against_measurements": "This reaction counts as unchecked, as the check had too few cases like it. On 16 measured enthalpies of reductive elimination (of H2, CH4, SiH4 or a halogen, mostly from groups 13 and 14), ωB97M-V is off by a mean of 11 kJ/mol (3.7%), and passes the marks that were set beforehand.", "check_of_the_search": "Of 139 random reactions that were searched again, with 2.5 times the effort and other random starts, 0 of 263 species and 2 of 32 saddles came out over 4 kJ/mol lower. The largest fall in a barrier was 41 kJ/mol (13%). The reaction enthalpies moved by a mean of 0.1 kJ/mol (0.04%). That leaves out 1 whose repeat hadn't ended.", "products_less_reactants": {"enthalpy_at_298_K_kJ_per_mol": {"ωB97M-V": 35.1, "PBE0-D3(BJ)": 31.4, "r²SCAN-D4": 40.2, "ωB97M(2)": 36.1, "CCSD(T)": 28.1}, "agreement": "The 5 values agree on its sign. They span 12 kJ/mol, or 35% of ωB97M-V's.", "its_parts_kJ_per_mol": {"ωB97M-V electronic energy": 30.4, "spin–orbit shift": 0.0, "PBE0-D3(BJ) zero-point energy": 2.5, "heating to 298 K": 2.2}, "PBE0-D3(BJ)_entropy_at_298_K_J_per_mol_K": 149, "ωB97M-V_Gibbs_energy_at_1_bar_kJ_per_mol": {"298 K": -9, "500 K": -40, "700 K": -70}, "D3(BJ)_dispersion's_part_of_PBE0's_value_kJ_per_mol": 17.0}, "barrier": {"path": "One step, in the reactant's spin, in which a hydrogen moves from the centre to the ligand, which leaves. No other mechanism was searched, and one may be faster.", "search": "It's the lowest found in 32 tries with the learned potential OrbMol-v2, refined in PBE0-D3(BJ). Only the potential's own saddle, which lies close by, was followed downhill to both sides.", "check_against_measurements": "This reaction counts as unchecked, as the check had too few cases like it. A check on 9 measured activation energies (of β-hydride elimination from alkyls of B, Al and Ga, and of the decay of SiH4, Si2H6 and GeH4) missed its marks, as only 5 gave a saddle in PBE0. With ωB97M-V added for such saddles, 9 of the same cases give one, and ωB97M-V is off by a mean of 10 kJ/mol (6.3%), and most on Si2H6, whose saddle lies under its products. Its changes between like molecules are 83% off, and too few are clear for a verdict.", "from_the_separate_reactants_to_the_saddle_without_tunnelling": {"enthalpy_at_298_K_kJ_per_mol": {"ωB97M-V": 198.1, "PBE0-D3(BJ)": 178.0, "r²SCAN-D4": 165.5, "ωB97M(2)": 193.8, "CCSD(T)": 183.7}, "agreement": "The 5 values agree on its sign. They span 33 kJ/mol, or 16% of ωB97M-V's.", "its_parts_kJ_per_mol": {"ωB97M-V electronic energy": 204.0, "spin–orbit shift": 0.0, "PBE0-D3(BJ) zero-point energy": -5.8, "heating to 298 K": -0.2}, "PBE0-D3(BJ)_entropy_at_298_K_J_per_mol_K": 3, "ωB97M-V_Gibbs_energy_at_1_bar_kJ_per_mol": {"298 K": 197, "500 K": 198, "700 K": 199}, "D3(BJ)_dispersion's_part_of_PBE0's_value_kJ_per_mol": 0.2}, "saddle_in_PBE0-D3(BJ)": {"imaginary_wavenumber_cm⁻¹": 1293, "breaking": [{"bond": "In–H", "length_Å": 1.744, "order": 0.72}, {"bond": "In–N", "length_Å": 2.319, "order": 0.62}], "forming": [{"bond": "N–H", "length_Å": 1.647, "order": 0.22}], "moving_hydrogen's_intrinsic_charge_e": 0.07, "centre's_intrinsic_charge_e": 0.47, "atoms_Å": "In 0.000 0.000 0.000; H -1.249 -1.154 0.330; H 1.531 0.627 -0.553; C 2.393 -3.630 -0.147; Si 2.868 -1.815 -0.148; C 4.664 -1.656 -0.658; C 2.686 -1.189 1.620; N 1.815 -0.885 -1.142; Si 1.689 -0.852 -2.859; C 3.076 0.136 -3.639; C 1.679 -2.572 -3.608; C 0.056 -0.016 -3.292; H 1.342 -3.758 0.123; H 2.541 -4.082 -1.129; H 2.995 -4.190 0.574; H 4.978 -0.609 -0.669; H 4.825 -2.063 -1.659; H 5.318 -2.200 0.029; H 3.355 -1.745 2.282; H 1.676 -1.339 2.020; H 2.935 -0.130 1.712; H 3.079 1.161 -3.260; H 2.976 0.177 -4.726; H 4.049 -0.304 -3.408; H 1.497 -2.521 -4.685; H 0.901 -3.194 -3.162; H 2.637 -3.075 -3.459; H -0.805 -0.581 -2.917; H -0.067 0.053 -4.376; H 0.002 1.006 -2.904"}}, "rates": {"method": "Transition-state theory for this one path, with no tunnelling or recrossing. It's capped where the step or its reverse would outrun the collisions of hard spheres 5 Å across. It's the forward rate alone, in the high-pressure limit, so a small molecule at a reactor's pressure can be far slower, and a surface far faster. The rates aren't checked against measurements, and an error of 10 kJ/mol changes one 8-fold at 300 °C. The methods share their entropies, whose error can be tenfold too, and isn't in the spread.", "200 °C": {"log10_of_the_rate_per_s": {"ωB97M-V": -8.8, "PBE0-D3(BJ)": -6.6, "r²SCAN-D4": -5.2, "ωB97M(2)": -8.3, "CCSD(T)": -7.2}, "spread_across_methods_in_powers_of_ten": 3.6, "in_ωB97M-V": {"set_by": "the saddle", "ΔH_kJ_per_mol": 197, "log10_of_the_prefactor_of_exp(−ΔH/RT)_per_s": 13.0}}, "300 °C": {"log10_of_the_rate_per_s": {"ωB97M-V": -5.0, "PBE0-D3(BJ)": -3.1, "r²SCAN-D4": -2.0, "ωB97M(2)": -4.6, "CCSD(T)": -3.7}, "spread_across_methods_in_powers_of_ten": 3.0, "in_ωB97M-V": {"set_by": "the saddle", "ΔH_kJ_per_mol": 196, "log10_of_the_prefactor_of_exp(−ΔH/RT)_per_s": 12.9}}, "400 °C": {"log10_of_the_rate_per_s": {"ωB97M-V": -2.2, "PBE0-D3(BJ)": -0.7, "r²SCAN-D4": 0.3, "ωB97M(2)": -1.9, "CCSD(T)": -1.1}, "spread_across_methods_in_powers_of_ten": 2.5, "in_ωB97M-V": {"set_by": "the saddle", "ΔH_kJ_per_mol": 196, "log10_of_the_prefactor_of_exp(−ΔH/RT)_per_s": 12.9}}}, "species": [{"species": "InH2(hmds)", "name": "(bis(trimethylsilyl)amido)dihydridoindium", "formula": "C6H20InNSi2", "spin": "singlet", "starts_relaxed": {"by the learned potential": 32, "by DFT, until clearly higher": 2}, "in_PBE0-D3(BJ)": {"bonds_to_the_centre": [{"ligand": "H", "count": 2, "distances_Å": {"In–H": 1.717}, "bond_order": 0.92, "relaxed_force_constant_N_per_m": 192, "ligand's_intrinsic_charge_e": -0.17}, {"ligand": "hmds", "count": 1, "distances_Å": {"In–N": 2.057}, "bond_order": 0.85, "relaxed_force_constant_N_per_m": 241, "ligand's_intrinsic_charge_e": -0.39}], "angles_degrees": {"H–In–H": [127], "H–In–N": [117]}, "centre's_charge_e": {"intrinsic": 0.73, "Bader": 1.27}, "dipole_moment_D": 0.37, "highest_filled_level_eV": -6.75, "orbital_gap_eV": 5.33, "zero_point_energy_kJ_per_mol": 631.1, "entropy_at_298_K_J_per_mol_K": 579, "strongest_harmonic_infrared_bands_[cm⁻¹,km/mol]": [[582, 271], [899, 354], [980, 574], [1270, 157], [1831, 340]], "atoms_Å": "In 0.000 0.000 0.000; H -1.486 0.154 -0.845; H 0.323 0.488 1.614; C 2.055 -2.274 1.524; Si 2.761 -1.726 -0.129; C 3.292 -3.288 -1.024; C 4.269 -0.666 0.208; N 1.559 -0.859 -1.030; Si 1.607 -0.674 -2.754; C 0.579 0.811 -3.272; C 3.354 -0.347 -3.357; C 0.925 -2.184 -3.630; H 1.816 -1.435 2.181; H 1.151 -2.877 1.395; H 2.787 -2.897 2.044; H 3.730 -3.093 -2.004; H 2.442 -3.961 -1.165; H 4.040 -3.817 -0.428; H 5.006 -1.206 0.807; H 3.988 0.237 0.755; H 4.753 -0.355 -0.720; H -0.486 0.678 -3.073; H 0.692 0.974 -4.348; H 0.910 1.725 -2.772; H 3.352 -0.225 -4.443; H 4.048 -1.155 -3.119; H 3.749 0.573 -2.919; H 1.515 -3.075 -3.406; H 0.924 -2.046 -4.714; H -0.103 -2.378 -3.316"}}, {"species": "InH", "name": "indium monohydride", "formula": "HIn", "spin": "singlet", "spins_tried": ["singlet", "triplet"], "starts_relaxed": {"by the learned potential": 14, "by DFT, until clearly higher": 2}, "in_PBE0-D3(BJ)": {"bonds_to_the_centre": [{"ligand": "H", "count": 1, "distances_Å": {"In–H": 1.851}, "bond_order": 0.94, "relaxed_force_constant_N_per_m": 124, "ligand's_intrinsic_charge_e": -0.24}], "centre's_charge_e": {"intrinsic": 0.24, "Bader": 0.5}, "dipole_moment_D": 0.8, "highest_filled_level_eV": -5.7, "orbital_gap_eV": 3.95, "zero_point_energy_kJ_per_mol": 8.7, "entropy_at_298_K_J_per_mol_K": 208, "strongest_harmonic_infrared_bands_[cm⁻¹,km/mol]": [[1454, 933]], "atoms_Å": "In 0.000 0.000 0.000; H -0.971 0.899 1.295"}}, {"species": "SiMe3(NHSiMe3)", "name": "hexamethyldisilazane", "formula": "C6H19NSi2", "smiles": "C[Si](C)(C)N[Si](C)(C)C", "spin": "singlet"}], "run_times": ["search over shapes, conformers and spins, with the learned potential OrbMol-v2, 3 runs (2 to 30 atoms): 8 to 260 s each on 4 vCPUs (AMD EPYC).", "PBE0-D3(BJ) relaxations and vibrations, in the DFT code, 2 runs (28 to 30 atoms): 81 to 542 s each on 16 vCPUs (AMD EPYC).", "single points in four functionals, with PBE0's charges and bond orders, in the DFT code, 3 runs (28 to 30 atoms): 120 to 224 s each on 16 vCPUs (AMD EPYC).", "PBE0-D3(BJ) relaxations and vibrations, in the DFT code (2 atoms): 30 s on 4 vCPUs (AMD EPYC).", "single points in four functionals, with PBE0's charges and bond orders, in the DFT code (2 atoms): 29 s on 4 vCPUs (AMD EPYC).", "PBE0 single points without and with spin–orbit coupling, in the DFT code, 3 runs (28 to 30 atoms): 22 to 48 s each on 8 vCPUs (AMD EPYC).", "CCSD(T) in a triple-zeta basis, and MP2 in a quadruple-zeta one, in the DFT code, 2 runs (30 atoms): 43 to 47 s each on one H200.", "PBE0 single points without and with spin–orbit coupling, in the DFT code (2 atoms): 4 s on 4 vCPUs (AMD EPYC).", "CCSD(T) in a triple-zeta basis, and MP2 in a quadruple-zeta one, in the DFT code (2 atoms): 6 s on 4 vCPUs (AMD EPYC).", "CCSD(T) in a triple-zeta basis, and MP2 in a quadruple-zeta one, in the DFT code (28 atoms): 26 s on one H100.", "search for the saddle point, with the learned potential OrbMol-v2 (30 atoms): 591 s on 4 vCPUs (AMD EPYC).", "PBE0-D3(BJ) saddle search and vibrations, in the DFT code (30 atoms): 245 s on 16 vCPUs (AMD EPYC)."]}